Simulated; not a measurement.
{"formula": "Cs2HgCdCl6", "space_group": "Fm-3m", "property": "Bader charges", "method": {"name": "r²SCAN+rVV10, with Bader's analysis of the density", "program": "our DFT code", "known_error": "In our tests on over 100 crystals, our DFT code's and VASP's mean charges of an element differed by 0.01 e in the median, and by about 0.3 e at most, in perchlorates, where our DFT code's match a calculation with all the electrons."}, "notes": ["A Bader charge is not an oxidation state: in a salt it's usually smaller, and in an alloy it also counts how the atoms share the space.", "Our own script averages the atoms' charges, and gives any maximum of the density on a bond between two like atoms of a non-metal or metalloid to those atoms.", "The values leave out spin–orbit coupling."], "caution": "The crystal's structure or ground state is in some doubt; see the notes after the results.", "structure": {"cell": {"a": 10.502}, "sites": [["Cs", "8c", 0.25, 0.25, 0.25], ["Hg", "4a", 0, 0, 0], ["Cd", "4b", 0.5, 0.5, 0.5], ["Cl", "24e", 0.2521, 0, 0]], "relaxed_in": "r²SCAN+rVV10", "starting_structure": "a calculated one from the Alexandria database"}, "values": {"mean_charges_e": {"Cs": 0.88, "Hg": 0.98, "Cd": 1.23, "Cl": -0.66}, "mean_basin_volumes_Å3": {"Cs": 37.3, "Hg": 18.9, "Cd": 15.4, "Cl": 30.1}}, "ground_state": {"method": "r²SCAN+rVV10", "program": "our DFT code", "energy_above_hull_meV_per_atom": 7, "magnetic_order": "none"}, "notes_on_the_results": {"notes": ["The remaining notes are on the crystal's structure and ground state.", "The crystal's relaxation began in space group I4/mmm with 10 atoms in the primitive cell, and ended within 0.03 Å of the higher symmetry of space group Fm-3m.", "At its size, the gap in r²SCAN+rVV10 is typically 20 to 40% too narrow, by our tests, and can be under half the real one."]}, "run_times": {"this_property": ["Our DFT code, r²SCAN+rVV10 single point with Bader charges (10 atoms, 5×5×5 k-mesh): 23 s on 4 vCPUs (Intel Xeon)."]}}